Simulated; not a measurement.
{"title": "On MnCl₂(10-14), one Mn atom takes 1 acnac in exchange for the surface's halide", "sort": "ligand exchange", "process": "A model of a step in thermal atomic layer etching. Materials and reagents are varied systematically, so this pair needn't be a known or workable etch.", "surface": "MnCl₂(10-14). The reacting atom is one of the top Mn atoms, chosen for its low coordination. It starts with 5 Cl as neighbours, of which no Cl is terminal.", "notation": "Each energy is that of its equation's right side less the left, so it's negative where energy is released. What isn't in square brackets is a gas. acnac is 4-iminopent-2-en-2-olate.", "series": [{"series": "On chlorides, heavier halides and chlorinated surfaces, a metal atom takes 1 acnac in exchange for the surface's halide", "what_changes": "the surface", "here": "MnCl₂(10-14)"}, {"series": "On the (10-14) face of a dichloride of the CdCl₂ type, a metal atom takes 1 acnac in exchange for the surface's halide", "what_changes": "the compound", "here": "MnCl₂"}, {"series": "On MnCl₂(10-14), one Mn atom takes 1 of an anionic ligand in exchange for the surface's halide", "what_changes": "the ligand", "here": "acnac"}, {"series": "On MnCl₂(10-14), one Mn atom takes one acnac after another", "what_changes": "their number", "here": 1}], "method": {"slab": "The slab was cut from the crystal, at r²SCAN+rVV10's lattice, as a stoichiometric and nonpolar one whose ending the learned potential PET-MAD chose. Both its sides were relaxed in r²SCAN+rVV10 before its lowest atoms were held. Its ions start in high spin, all parallel. The searches for lower electronic states keep that order, and no Hubbard U is used. For this record DFT relaxed all but the 18 held atoms of the slab's 72 (Mn₂₄Cl₄₈), in a periodic cell of 13.15 by 13.15 Å at 66° (1.58 nm²) that is 27.5 Å high.", "dft": "Plane-wave PAW DFT in our DFT code, with a cutoff of 570 eV (around which the plane waves fade out), the Γ point alone, Gaussian smearing of 0.02 eV and a dipole correction. Each gas is one molecule in a box, at the same cutoff. Structures were converged on r²SCAN+rVV10's own forces, to 0.03 eV/Å unless a doubt says otherwise, by our optimiser, in which a learned potential only chooses the next point. Each energy is then a single point with a search for lower electronic states, magnetic ones included. The values in HSE06-D3(BJ), rev-vdW-DF2, RPBE and ωB97M-V are such single points on r²SCAN+rVV10's structures, and not those methods' own minima or saddles. RPBE has no dispersion term, so can put a state that dispersion binds, as it does a large adsorbed molecule, far too high.", "search": "Each changed surface was searched with the potential PET-MAD-S 1.6, learned from r²SCAN without spin, with D3(BJ) added, in 144 to 480 relaxations from random starts, short hot dynamics, ligands placed anew and hops of anions. That potential was shown Mg in place of Mn. The lowest forms were then annealed and ranked again by a second learned potential, for further starts. Only forms in which every ligand is whole and bonded to the reacting atom, and no other metal atom has moved by over 1.6 Å, were counted. Those counts include a deeper search, from new starts and with more moves of anions, for the surface without its Mn atom and 2 Cl. The vacancy was also searched without the limit on moves, which gained 0.1 eV at most. Molecules' shapes and spins were searched with the learned potential OrbMol-v2. DFT relaxed the lowest one or few of each, and its own lowest is given. A lower form may exist.", "crystal": "The bulk crystal is MnCl₂ in the space group R-3m, relaxed in r²SCAN+rVV10, with a 7×7×7 mesh of k-points. It starts as a ferromagnet, and its largest moment in μB ends at 4.6 in HSE06-D3(BJ), 4.6 in RPBE, 4.5 in rev-vdW-DF2, 4.6 in r²SCAN+rVV10 and 4.6 in ωB97M-V."}, "known_errors": ["This sort missed our check against the temperatures at which chlorosilanes and TiCl₄ begin to etch fluoride powders, which tests only an order. Over 17 cases, the energy of an atom's whole removal from one flat face in r²SCAN+rVV10 put 28 of 38 like pairs (74%) in the measured order, where the mark was 75% and chance gives 50%. Those cases rest on seven slabs, and no other ligand or sort of surface was tested.", "A search with twice the effort and another seed led DFT to a form of one of the changed surfaces over 0.1 eV lower in 11 of 46 repeated cases (by up to 1.33 eV). Those repeats were made without any deeper search. On halides, slabs with 1.5 to 2.1 times the atoms changed 12 cases' energies by 0.076 eV on average (2.1% of their mean size), and by at most 0.22. VASP, on the same structures and where it found the same total moments, changed 26 cases' energies by 0.035 eV on average (1.3% of their mean size), and by at most 0.18. A finer k-mesh changed 24 cases' energies by 0.007 eV on average (0.2% of their mean size), and by at most 0.08.", "With two or more ligands on the atom, one search alone can miss a far lower form. ", "Molecules and crystals passed our check of the changes between like cases, against measured or tabulated enthalpies, which include the vibrations that these energies lack. r²SCAN+rVV10's mean errors, with their shares of the enthalpies' mean size, were 0.17 eV (5%) for 19 sublimations of halides, 0.10 eV (9%) for 13 gaseous dimers and adducts, 0.31 eV (33%) for 9 gas reactions that each exchange two to four F for Cl (half of it from InF₃ alone) and 0.33 eV (35%) for 4 reactions that form gaseous acetylacetonates. In the first two groups its values mostly lie above the enthalpies. On r²SCAN+rVV10's structures the four shares were 4, 8, 50 and 52% in HSE06-D3(BJ); 11, 10, 39 and 46% in rev-vdW-DF2; 43, 42, 41 and 53% in RPBE; 4, 5, 35 and 24% in ωB97M-V.", "Energies are electronic ones, extrapolated to no smearing, with no zero-point, thermal or entropy terms and no spin–orbit coupling. They hold for this slab and coverage, and the slab's size wasn't varied for this case.", "These are differences between minima. No barrier was calculated, nor any decomposition of the ligands, and each gas is the one written molecule, though some would condense or form larger ones."], "values": [{"quantity": "energy to take up the last ligand from its acid", "definition": "[the starting surface] + Hacnac → [the surface with 1 acnac on its Mn atom and 1 Cl fewer] + HCl", "eV": {"r²SCAN+rVV10": 0.3, "HSE06-D3(BJ)": 0.35, "rev-vdW-DF2": 0.33, "RPBE": 0.84, "ωB97M-V": 0.22}, "agreement": "The 4 methods with dispersion agree on the sign, and span 0.13 eV, or 43% of r²SCAN+rVV10's value. RPBE, without dispersion, has the same sign as r²SCAN+rVV10."}, {"quantity": "energy for the atom to leave with its ligands", "definition": "[the surface with 1 acnac on its Mn atom and 1 Cl fewer] → [the surface without its Mn atom and 2 Cl] + MnCl(acnac)", "eV": {"r²SCAN+rVV10": 2.46, "HSE06-D3(BJ)": 2.63, "rev-vdW-DF2": 1.97, "RPBE": 0.37, "ωB97M-V": 2.76}, "agreement": "The 4 methods with dispersion agree on the sign, and span 0.79 eV, or 32% of r²SCAN+rVV10's value. RPBE, without dispersion, has the same sign as r²SCAN+rVV10."}, {"quantity": "energy for the atom to leave as its plain halide", "definition": "[the starting surface] → [the surface without its Mn atom and 2 Cl] + MnCl₂", "eV": {"r²SCAN+rVV10": 2.81, "HSE06-D3(BJ)": 3.01, "rev-vdW-DF2": 2.31, "RPBE": 1.07, "ωB97M-V": 3.09}, "agreement": "The 4 methods with dispersion agree on the sign, and span 0.78 eV, or 28% of r²SCAN+rVV10's value. RPBE, without dispersion, has the same sign as r²SCAN+rVV10."}, {"quantity": "energy of the whole removal from this site", "definition": "[the starting surface] + Hacnac → [the surface without its Mn atom and 2 Cl] + MnCl(acnac) + HCl", "eV": {"r²SCAN+rVV10": 2.76, "HSE06-D3(BJ)": 2.99, "rev-vdW-DF2": 2.3, "RPBE": 1.22, "ωB97M-V": 2.98}, "agreement": "The 4 methods with dispersion agree on the sign, and span 0.69 eV, or 25% of r²SCAN+rVV10's value. RPBE, without dispersion, has the same sign as r²SCAN+rVV10."}, {"quantity": "energy of the whole removal from the bulk crystal", "definition": "[one Mn atom's share of the bulk crystal] + Hacnac → MnCl(acnac) + HCl", "eV": {"r²SCAN+rVV10": 2.24, "HSE06-D3(BJ)": 2.38, "rev-vdW-DF2": 1.89, "RPBE": 1.01, "ωB97M-V": 2.36}, "agreement": "The 4 methods with dispersion agree on the sign, and span 0.49 eV, or 22% of r²SCAN+rVV10's value. RPBE, without dispersion, has the same sign as r²SCAN+rVV10."}], "states": {"about": "All of these are r²SCAN+rVV10's, unless a key names another method. An atom's number is its place in the cell, and a bonded neighbour is any atom within about 1.3 times the sum of the covalent radii. Atoms' moments are Hirshfeld's. A slab's gap and edges are those of the whole thin slab at its k-points, surface states and underside included, so they aren't the material's own. Where a molecule has no bound empty level, its LUMO is a state of its box. The dipole is the whole cell's, and is positive where its positive end is on top. Numbers differ from state to state. Positions are those of the reacting atom, its ligands and their bonded neighbours, or of the atoms around a vacancy, with the vacuum along +z.", "each": [{"state": "the starting surface", "formula": "Mn₂₄Cl₄₈", "bonded_neighbours_Å": {"Mn10": "Cl62 2.41, Cl61 2.41, Cl28 2.46, Cl59 2.59, Cl60 2.59"}, "bonds_that_tie_it_to_the_surface_Å": {"Mn10": [2.41, 2.41, 2.46, 2.59, 2.59]}, "bader_charges_e": {"Mn10": 1.41}, "moments_muB": {"cell": 120.0, "Mn10": 4.63, "sizes on the other Mn": "4.61 to 4.63"}, "gap_eV": {"r²SCAN+rVV10": 2.5, "HSE06-D3(BJ)": 4.2}, "band_edges_from_the_vacuum_eV": {"r²SCAN+rVV10": {"highest_filled": -6.2, "lowest_empty": -3.71}, "HSE06-D3(BJ)": {"highest_filled": -7.09, "lowest_empty": -2.89}}, "dipole_e_Å": 0.0, "positions_Å": "Mn10 12.88 0.41 13.81; Cl28 13.06 0.14 11.37; Cl59 15.41 -0.12 13.95; Cl60 12.34 -2.12 13.95; Cl61 13.61 2.65 14.31; Cl62 10.54 0.65 14.31"}, {"state": "the surface with 1 acnac on its Mn atom and 1 Cl fewer", "formula": "Mn₂₄C₅H₈NOCl₄₇", "other_starts_relaxed_by_dft_lie_higher_by_eV": [0.0, 0.02], "bonded_neighbours_Å": {"Mn10": "N78 2.08, O72 2.19, Cl61 2.50, Cl28 2.59, Cl60 2.64, Cl59 2.72"}, "bonds_that_tie_it_to_the_surface_Å": {"Mn10": [2.5, 2.59, 2.64, 2.72]}, "ligands'_bonds_to_metal_atoms_Å": ["acnac: O72–Mn10 2.19, O72–Mn15 2.09, N78–Mn10 2.08"], "rise_from_its_starting_place_Å": 0.42, "bader_charges_e": {"Mn10": 1.46, "O72": -1.29, "N78": -1.29, "sum over the ligands": -0.68}, "moments_muB": {"cell": 120.0, "Mn10": 4.6, "sizes on the other Mn": "4.60 to 4.63"}, "gap_eV": {"r²SCAN+rVV10": 2.11, "HSE06-D3(BJ)": 3.93}, "band_edges_from_the_vacuum_eV": {"r²SCAN+rVV10": {"highest_filled": -4.97, "lowest_empty": -2.86}, "HSE06-D3(BJ)": {"highest_filled": -5.98, "lowest_empty": -2.05}}, "dipole_e_Å": 0.73, "positions_Å": "Mn10 12.92 0.15 14.22; Mn15 9.93 -1.69 13.90; Cl28 13.04 0.08 11.64; Cl59 15.62 -0.10 13.99; Cl60 12.35 -2.41 13.94; Cl61 13.52 2.58 14.19; O72 10.80 0.03 14.71; C73 10.37 0.72 15.76; C74 8.95 1.18 15.73; C75 11.14 0.99 16.86; C76 12.45 0.51 17.16; C77 12.92 0.71 18.57; N78 13.21 -0.06 16.27; H79 8.30 0.42 16.16; H80 8.82 2.10 16.30; H81 8.61 1.34 14.70; H82 10.65 1.56 17.65; H83 12.20 0.30 19.28; H84 13.89 0.25 18.74; H85 13.00 1.78 18.78; H86 14.10 -0.37 16.66"}, {"state": "Hacnac", "formula": "C₅H₉NO", "bonded_neighbours_Å": {"H1": "N8 1.02"}, "bader_charges_e": {"H1": 0.51, "O2": -1.21, "N8": -1.28}}, {"state": "HCl", "formula": "HCl", "bonded_neighbours_Å": {"H1": "Cl2 1.28"}, "bader_charges_e": {"H1": 0.29, "Cl2": -0.29}}, {"state": "the surface without its Mn atom and 2 Cl", "formula": "Mn₂₃Cl₄₆", "bonded_neighbours_Å": {"Cl27": "Mn22 2.41, Mn23 2.41", "Cl58": "Mn21 2.30, Mn22 2.53", "Cl59": "Mn14 2.30, Mn23 2.53", "Mn22": "Cl27 2.41, Cl58 2.53, Cl52 2.53, Cl57 2.61, Cl48 2.61, Cl46 2.66", "Mn23": "Cl27 2.41, Cl59 2.53, Cl52 2.53, Cl44 2.61, Cl55 2.61, Cl50 2.66", "Mn21": "Cl58 2.30, Cl63 2.35, Cl57 2.43, Cl56 2.44", "Mn14": "Cl59 2.30, Cl60 2.35, Cl44 2.43, Cl45 2.44"}, "moments_muB": {"cell": 115.0, "sizes on the other Mn": "4.60 to 4.63"}, "gap_eV": {"r²SCAN+rVV10": 2.47, "HSE06-D3(BJ)": 4.17}, "dipole_e_Å": 0.17, "positions_Å": "Mn14 9.83 -2.12 13.86; Mn21 16.43 2.19 13.86; Mn22 15.44 -0.28 11.58; Mn23 12.49 -2.21 11.58; Cl27 13.07 0.13 11.41; Cl58 15.49 0.10 14.08; Cl59 12.12 -2.10 14.08"}, {"state": "MnCl(acnac)", "formula": "MnC₅H₈NOCl", "bonded_neighbours_Å": {"Mn1": "O3 1.97, N9 2.03, Cl2 2.21"}, "bader_charges_e": {"Mn1": 1.4, "Cl2": -0.72, "O3": -1.26, "N9": -1.32}, "moments_muB": {"molecule": 5.0, "Mn1": 4.63, "Cl2": 0.13}, "homo_lumo_gap_eV": {"r²SCAN+rVV10": 2.32, "HSE06-D3(BJ)": 3.88}, "positions_Å": "Mn1 7.52 10.14 7.68; Cl2 6.11 11.54 6.72; O3 7.76 9.43 9.50; C4 8.65 8.59 9.91; C5 8.56 8.25 11.37; C6 9.64 8.02 9.12; C7 9.85 8.25 7.74; C8 10.99 7.51 7.11; N9 9.11 9.06 7.01; H10 8.67 9.16 11.96; H11 7.57 7.85 11.58; H12 9.32 7.53 11.67; H13 10.32 7.34 9.60; H14 10.85 6.44 7.22; H15 11.09 7.75 6.05; H16 11.93 7.77 7.61; H17 9.42 9.08 6.04"}, {"state": "MnCl₂", "formula": "MnCl₂", "bonded_neighbours_Å": {"Mn1": "Cl2 2.16, Cl3 2.16"}, "bader_charges_e": {"Mn1": 1.31, "Cl3": -0.66}, "moments_muB": {"molecule": 5.0, "Mn1": 4.75, "Cl2": 0.13, "Cl3": 0.13}}]}, "run_times": ["r²SCAN+rVV10 relaxation in our DFT code, with the learned potential PET-MAD choosing the steps, 6 runs (69 to 86 atoms): 179 to 709 s each on 16 vCPUs (AMD EPYC, Intel Xeon).", "r²SCAN+rVV10 single point in our DFT code, with a search for lower electronic states, 6 runs (69 to 86 atoms): 123 to 382 s each on 16 vCPUs (AMD EPYC, Intel Xeon, Intel Xeon 6975P-C).", "search for low forms with the learned potential PET-MAD and D3(BJ), 5 runs (69 to 86 atoms): 584 to 1,474 s each on 16 vCPUs (AMD EPYC, Intel Xeon).", "search for low forms with the learned potential PET-MAD and D3(BJ) (72 atoms): 858 s on 32 vCPUs (AMD EPYC).", "rev-vdW-DF2 single point in our DFT code, with a search for lower electronic states, 4 runs (69 to 86 atoms): 45 to 152 s each on 16 vCPUs (AMD EPYC, Intel Xeon).", "RPBE single point in our DFT code, with a search for lower electronic states, 4 runs (69 to 86 atoms): 33 to 91 s each on 16 vCPUs (AMD EPYC, Intel Xeon 6975P-C).", "HSE06-D3(BJ) single point in our DFT code, with a search for lower electronic states, 3 runs (69 to 72 atoms): 20 to 24 s each on one H200.", "ωB97M-V single point in our DFT code, with a search for lower electronic states, 2 runs (69 to 72 atoms): 53 to 66 s each on one H200.", "anneals by molecular dynamics, and relaxations with a learned potential, and not DFT, 3 runs (69 to 86 atoms): 57 to 120 s each on one shared H100.", "HSE06-D3(BJ) single point in our DFT code, with a search for lower electronic states (86 atoms): 25 s on one H100.", "ωB97M-V single point in our DFT code, with a search for lower electronic states, 2 runs (69 to 86 atoms): 72 to 73 s each on one H100.", "search for a molecule's low forms with the learned potential OrbMol-v2, 4 runs (2 to 17 atoms): 9 to 180 s each on 8 vCPUs (AMD EPYC, Intel Xeon).", "r²SCAN+rVV10 relaxation of a molecule in our DFT code, with the learned potential OrbMol-v2 choosing the steps, 4 runs (2 to 17 atoms): 13 to 646 s each on 16 vCPUs (AMD EPYC, Intel Xeon).", "r²SCAN+rVV10 single point of a molecule in our DFT code, with a search for lower electronic states, 3 runs (2 to 16 atoms): 37 to 61 s each on 8 vCPUs (AMD EPYC).", "rev-vdW-DF2 single point of a molecule in our DFT code, with a search for lower electronic states, 3 runs (2 to 16 atoms): 21 to 35 s each on 8 vCPUs (AMD EPYC).", "RPBE single point of a molecule in our DFT code, with a search for lower electronic states, 3 runs (2 to 16 atoms): 9 to 20 s each on 8 vCPUs (AMD EPYC).", "HSE06-D3(BJ) single point of a molecule in our DFT code, with a search for lower electronic states, 2 runs (3 to 16 atoms): 15 to 19 s each on one H200.", "ωB97M-V single point of a molecule in our DFT code, with a search for lower electronic states, 2 runs (3 to 16 atoms): 20 to 23 s each on one H200.", "HSE06-D3(BJ) single point of a molecule in our DFT code, with a search for lower electronic states (2 atoms): 17 s on 8 vCPUs (AMD EPYC).", "ωB97M-V single point of a molecule in our DFT code, with a search for lower electronic states (2 atoms): 60 s on 8 vCPUs (AMD EPYC).", "r²SCAN+rVV10 single point of a molecule in our DFT code, with a search for lower electronic states (17 atoms): 115 s on 16 vCPUs (Intel Xeon).", "rev-vdW-DF2 single point of a molecule in our DFT code, with a search for lower electronic states (17 atoms): 73 s on 16 vCPUs (Intel Xeon).", "RPBE single point of a molecule in our DFT code, with a search for lower electronic states (17 atoms): 51 s on 16 vCPUs (Intel Xeon).", "HSE06-D3(BJ) single point of a molecule in our DFT code, with a search for lower electronic states (17 atoms): 14 s on one H100.", "ωB97M-V single point of a molecule in our DFT code, with a search for lower electronic states (17 atoms): 38 s on one H100.", "r²SCAN+rVV10 single point of the bulk crystal in our DFT code, with a search for lower electronic states (3 atoms): 7 s on 16 vCPUs (AMD EPYC).", "rev-vdW-DF2 single point of the bulk crystal in our DFT code, with a search for lower electronic states (3 atoms): 6 s on 16 vCPUs (AMD EPYC).", "RPBE single point of the bulk crystal in our DFT code, with a search for lower electronic states (3 atoms): 6 s on 16 vCPUs (AMD EPYC).", "HSE06-D3(BJ) single point of the bulk crystal in our DFT code, with a search for lower electronic states (3 atoms): 14 s on one H100.", "ωB97M-V single point of the bulk crystal in our DFT code, with a search for lower electronic states (3 atoms): 23 s on one H200."]}